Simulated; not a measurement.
{"series": "Responses to fields and strains: Fluorite oxides with 2 Te on cation sites, in a cell of 32 formula units, stress-free", "what_changes": "the host", "about": "These values are gathered from the members' own records, and the series may have further members that aren't given here. A pair of members is compared in the methods that have both. The methods disagree on it if two put it in opposite orders, each by more than any stated margin, and it's otherwise too close to tell if one is within that margin. Signs are counted likewise. A percentage is null where the mean size is within the margin. Agreement between methods doesn't show that they're right.", "quantities": [{"quantity": "the polar phase's mean static permittivity", "methods_and_checks": ["DFT, for one domain at 0 K, from structures that the learned potential PET-MAD proposed. Each functional has its own relaxations. Against measurements, the static permittivity of stress-free cells in r²SCAN+rVV10 had errors of −31 to +145% (8 values) in HfO2 and its alloys and −11 to +27% (6 values) in ZrO2 and its alloys."], "members": [{"member": "Hf0.5Zr0.5O2", "r²SCAN+rVV10": 23.9, "r²SCAN": 24.7, "PBEsol": 25.5, "LDA": 24.1, "HSE06": 23.5}, {"member": "HfO2", "r²SCAN+rVV10": 22.2, "r²SCAN": 22.9, "PBEsol": 23.8, "LDA": 22.6, "HSE06": 21.9}, {"member": "ZrO2", "r²SCAN+rVV10": 25.7, "r²SCAN": 26.5, "PBEsol": 27.4, "LDA": 25.6, "HSE06": 25.2}], "agreement": {"margin": 0.3, "all methods": {"on_each_member's_sign": {"agree": 3, "disagree": 0}, "on_each_pair's_order": {"agree": 3, "disagree": 0}}, "r²SCAN against r²SCAN+rVV10": {"on_each_member's_sign": {"agree": 3, "disagree": 0}, "on_each_pair's_order": {"agree": 3, "disagree": 0}, "mean_difference": 0.767, "mean_absolute_difference_as_percent_of_the_mean_size": 3.2, "mean_absolute_difference_in_changes_between_members_as_percent_of_their_mean_size": 2.9}, "PBEsol against r²SCAN+rVV10": {"on_each_member's_sign": {"agree": 3, "disagree": 0}, "on_each_pair's_order": {"agree": 3, "disagree": 0}, "mean_difference": 1.63, "mean_absolute_difference_as_percent_of_the_mean_size": 6.8, "mean_absolute_difference_in_changes_between_members_as_percent_of_their_mean_size": 2.9}, "LDA against r²SCAN+rVV10": {"on_each_member's_sign": {"agree": 3, "disagree": 0}, "on_each_pair's_order": {"agree": 3, "disagree": 0}, "mean_difference": 0.167, "mean_absolute_difference_as_percent_of_the_mean_size": 1.0, "mean_absolute_difference_in_changes_between_members_as_percent_of_their_mean_size": 14.3}, "HSE06 against r²SCAN+rVV10": {"on_each_member's_sign": {"agree": 3, "disagree": 0}, "on_each_pair's_order": {"agree": 3, "disagree": 0}, "mean_difference": -0.4, "mean_absolute_difference_as_percent_of_the_mean_size": 1.7, "mean_absolute_difference_in_changes_between_members_as_percent_of_their_mean_size": 5.7}}}, {"quantity": "the polar phase's e33, in C/m²", "methods_and_checks": ["DFT, for one domain at 0 K, from structures that the learned potential PET-MAD proposed. Each functional has its own relaxations. Signs are for an axis along the polarisation, as counted from the fluorite structure. This quantity wasn't checked against measurements in HfO2 or ZrO2."], "members": [{"member": "Hf0.5Zr0.5O2", "r²SCAN+rVV10": -1.11, "r²SCAN": -0.98, "PBEsol": -1.11, "LDA": -1.28, "HSE06": -0.96}, {"member": "HfO2", "r²SCAN+rVV10": -1.04, "r²SCAN": -0.94, "PBEsol": -1.06, "LDA": -1.19, "HSE06": -0.95}, {"member": "ZrO2", "r²SCAN+rVV10": -1.17, "r²SCAN": -1.02, "PBEsol": -1.17, "LDA": -1.38, "HSE06": -0.99}], "agreement": {"margin": 0.015, "all methods": {"on_each_member's_sign": {"agree": 3, "disagree": 0}, "on_each_pair's_order": {"agree": 2, "disagree": 0, "too_close_to_tell": 1}}, "r²SCAN against r²SCAN+rVV10": {"on_each_member's_sign": {"agree": 3, "disagree": 0}, "on_each_pair's_order": {"agree": 3, "disagree": 0}, "mean_difference": 0.127, "mean_absolute_difference_as_percent_of_the_mean_size": 11.4, "mean_absolute_difference_in_changes_between_members_as_percent_of_their_mean_size": 38.5}, "PBEsol against r²SCAN+rVV10": {"on_each_member's_sign": {"agree": 3, "disagree": 0}, "on_each_pair's_order": {"agree": 3, "disagree": 0}, "mean_difference": -0.00667, "mean_absolute_difference_as_percent_of_the_mean_size": 0.6, "mean_absolute_difference_in_changes_between_members_as_percent_of_their_mean_size": 15.4}, "LDA against r²SCAN+rVV10": {"on_each_member's_sign": {"agree": 3, "disagree": 0}, "on_each_pair's_order": {"agree": 3, "disagree": 0}, "mean_difference": -0.177, "mean_absolute_difference_as_percent_of_the_mean_size": 16.0, "mean_absolute_difference_in_changes_between_members_as_percent_of_their_mean_size": 46.2}, "HSE06 against r²SCAN+rVV10": {"on_each_member's_sign": {"agree": 3, "disagree": 0}, "on_each_pair's_order": {"agree": 2, "disagree": 0, "too_close_to_tell": 1}, "mean_difference": 0.14, "mean_absolute_difference_as_percent_of_the_mean_size": 12.7, "mean_absolute_difference_in_changes_between_members_as_percent_of_their_mean_size": 69.2}}}, {"quantity": "the polar phase's d33 with its plane clamped, in pm/V", "methods_and_checks": ["DFT, for one domain at 0 K, from structures that the learned potential PET-MAD proposed. Each functional has its own relaxations. Signs are for an axis along the polarisation, as counted from the fluorite structure. This quantity wasn't checked against measurements in HfO2 or ZrO2."], "members": [{"member": "Hf0.5Zr0.5O2", "r²SCAN+rVV10": -2.99, "r²SCAN": -2.64, "PBEsol": -3.09, "LDA": -3.43, "HSE06": -2.53}, {"member": "HfO2", "r²SCAN+rVV10": -2.69, "r²SCAN": -2.42, "PBEsol": -2.84, "LDA": -3.06, "HSE06": -2.43}, {"member": "ZrO2", "r²SCAN+rVV10": -3.27, "r²SCAN": -2.84, "PBEsol": -3.36, "LDA": -3.82, "HSE06": -2.66}], "agreement": {"margin": 0.05, "all methods": {"on_each_member's_sign": {"agree": 3, "disagree": 0}, "on_each_pair's_order": {"agree": 3, "disagree": 0}}, "r²SCAN against r²SCAN+rVV10": {"on_each_member's_sign": {"agree": 3, "disagree": 0}, "on_each_pair's_order": {"agree": 3, "disagree": 0}, "mean_difference": 0.35, "mean_absolute_difference_as_percent_of_the_mean_size": 11.7, "mean_absolute_difference_in_changes_between_members_as_percent_of_their_mean_size": 27.6}, "PBEsol against r²SCAN+rVV10": {"on_each_member's_sign": {"agree": 3, "disagree": 0}, "on_each_pair's_order": {"agree": 3, "disagree": 0}, "mean_difference": -0.113, "mean_absolute_difference_as_percent_of_the_mean_size": 3.8, "mean_absolute_difference_in_changes_between_members_as_percent_of_their_mean_size": 10.3}, "LDA against r²SCAN+rVV10": {"on_each_member's_sign": {"agree": 3, "disagree": 0}, "on_each_pair's_order": {"agree": 3, "disagree": 0}, "mean_difference": -0.453, "mean_absolute_difference_as_percent_of_the_mean_size": 15.2, "mean_absolute_difference_in_changes_between_members_as_percent_of_their_mean_size": 31.0}, "HSE06 against r²SCAN+rVV10": {"on_each_member's_sign": {"agree": 3, "disagree": 0}, "on_each_pair's_order": {"agree": 3, "disagree": 0}, "mean_difference": 0.443, "mean_absolute_difference_as_percent_of_the_mean_size": 14.9, "mean_absolute_difference_in_changes_between_members_as_percent_of_their_mean_size": 60.3}}}, {"quantity": "the tetragonal phase's mean static permittivity", "methods_and_checks": ["DFT, for one domain at 0 K, from structures that the learned potential PET-MAD proposed. Each functional has its own relaxations. Against measurements, the static permittivity of stress-free cells in r²SCAN+rVV10 had errors of −31 to +145% (8 values) in HfO2 and its alloys and −11 to +27% (6 values) in ZrO2 and its alloys."], "members": [{"member": "Hf0.5Zr0.5O2", "note": "No value in r²SCAN+rVV10. It relaxed to a structure nearer to the polar phase."}, {"member": "HfO2", "note": "In every method the tetragonal cell has distorted with the cell's own period, and only 43 to 53% of the Hf and Zr that could have eight bonds keep them. That can halve its permittivity.", "r²SCAN+rVV10": 35.4, "r²SCAN": 36.8, "PBEsol": 36.7, "LDA": 35.8, "HSE06": 36.0}, {"member": "ZrO2", "note": "In HSE06 the tetragonal cell has distorted with the cell's own period, and only 50% of the Hf and Zr that could have eight bonds keep them. That can halve its permittivity. The other methods are in a less distorted form.", "r²SCAN+rVV10": 55.2, "r²SCAN": 63.7, "PBEsol": 55.7, "LDA": 46.0, "HSE06": 49.1}], "agreement": {"margin": 0.5, "all methods": {"on_each_member's_sign": {"agree": 2, "disagree": 0}, "on_each_pair's_order": {"agree": 1, "disagree": 0}}, "r²SCAN against r²SCAN+rVV10": {"on_each_member's_sign": {"agree": 2, "disagree": 0}, "on_each_pair's_order": {"agree": 1, "disagree": 0}, "mean_difference": 4.95, "mean_absolute_difference_as_percent_of_the_mean_size": 10.9, "mean_absolute_difference_in_changes_between_members_as_percent_of_their_mean_size": 35.9}, "PBEsol against r²SCAN+rVV10": {"on_each_member's_sign": {"agree": 2, "disagree": 0}, "on_each_pair's_order": {"agree": 1, "disagree": 0}, "mean_difference": 0.9, "mean_absolute_difference_as_percent_of_the_mean_size": 2.0, "mean_absolute_difference_in_changes_between_members_as_percent_of_their_mean_size": 4.0}, "LDA against r²SCAN+rVV10": {"on_each_member's_sign": {"agree": 2, "disagree": 0}, "on_each_pair's_order": {"agree": 1, "disagree": 0}, "mean_difference": -4.4, "mean_absolute_difference_as_percent_of_the_mean_size": 10.6, "mean_absolute_difference_in_changes_between_members_as_percent_of_their_mean_size": 48.5}, "HSE06 against r²SCAN+rVV10": {"on_each_member's_sign": {"agree": 2, "disagree": 0}, "on_each_pair's_order": {"agree": 1, "disagree": 0}, "mean_difference": -2.75, "mean_absolute_difference_as_percent_of_the_mean_size": 7.4, "mean_absolute_difference_in_changes_between_members_as_percent_of_their_mean_size": 33.8}}}, {"quantity": "the monoclinic phase's mean static permittivity", "methods_and_checks": ["DFT, for one domain at 0 K, from structures that the learned potential PET-MAD proposed. Each functional has its own relaxations. Against measurements, the static permittivity of stress-free cells in r²SCAN+rVV10 had errors of −31 to +145% (8 values) in HfO2 and its alloys and −11 to +27% (6 values) in ZrO2 and its alloys."], "members": [{"member": "Hf0.5Zr0.5O2", "r²SCAN+rVV10": 19.5, "r²SCAN": 19.9, "PBEsol": 20.7, "LDA": 19.8, "HSE06": 18.9}, {"member": "HfO2", "r²SCAN+rVV10": 18.4, "r²SCAN": 18.7, "PBEsol": 19.6, "LDA": 18.8, "HSE06": 17.8}, {"member": "ZrO2", "r²SCAN+rVV10": 20.7, "r²SCAN": 21.0, "PBEsol": 21.9, "LDA": 20.7, "HSE06": 20.0}], "agreement": {"margin": 0.2, "all methods": {"on_each_member's_sign": {"agree": 3, "disagree": 0}, "on_each_pair's_order": {"agree": 3, "disagree": 0}}, "r²SCAN against r²SCAN+rVV10": {"on_each_member's_sign": {"agree": 3, "disagree": 0}, "on_each_pair's_order": {"agree": 3, "disagree": 0}, "mean_difference": 0.333, "mean_absolute_difference_as_percent_of_the_mean_size": 1.7, "mean_absolute_difference_in_changes_between_members_as_percent_of_their_mean_size": 4.3}, "PBEsol against r²SCAN+rVV10": {"on_each_member's_sign": {"agree": 3, "disagree": 0}, "on_each_pair's_order": {"agree": 3, "disagree": 0}, "mean_difference": 1.2, "mean_absolute_difference_as_percent_of_the_mean_size": 6.1, "mean_absolute_difference_in_changes_between_members_as_percent_of_their_mean_size": 0.0}, "LDA against r²SCAN+rVV10": {"on_each_member's_sign": {"agree": 3, "disagree": 0}, "on_each_pair's_order": {"agree": 3, "disagree": 0}, "mean_difference": 0.233, "mean_absolute_difference_as_percent_of_the_mean_size": 1.2, "mean_absolute_difference_in_changes_between_members_as_percent_of_their_mean_size": 17.4}, "HSE06 against r²SCAN+rVV10": {"on_each_member's_sign": {"agree": 3, "disagree": 0}, "on_each_pair's_order": {"agree": 3, "disagree": 0}, "mean_difference": -0.633, "mean_absolute_difference_as_percent_of_the_mean_size": 3.2, "mean_absolute_difference_in_changes_between_members_as_percent_of_their_mean_size": 4.3}}}]}